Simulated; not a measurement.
{"formula": "NaPb2OsO6", "space_group": "P2_1/c", "property": "magnetic ground state among collinear orders", "method": {"name": "r²SCAN", "program": "dft", "known_error": "On oxides and halides that come out as metals without a U in our tests, it told rightly whether a magnet has a net moment or is an antiferromagnet in 25 of 44, and gave moments to 32 of 38 that have no magnetic order. Its competing phases and elements may have used any of our builds. Put on one zero, their energies agreed within 0.13 meV per atom in nine of ten, but about one magnetic run in fifty ended in another state."}, "notes": ["The moments are spins alone, and a site's is that within a sphere whose radius is about 0.4 of its atom's shortest bond. That holds only a third to three quarters of a 4d or 5d ion's spin.", "A label such as O1 counts that element's sites, in the structure's order.", "The values with spin–orbit coupling rest on a further run, with no atom moved and the spins started along c. All the others leave it out.", "The polarisation is averaged over about 0.1 eV.", "Without a U, r²SCAN can turn an insulating oxide or halide with moments into a metal.", "The magnetic orders were compared without spin–orbit coupling, which is strong on Os, and can change which is lowest.", "r²SCAN can give a metal moments that are too large, or that the real one lacks, and can choose the wrong order."], "caution": "Some of these results are doubtful; see the notes after them.", "structure": {"cell": {"a": 5.629, "b": 5.953, "c": 9.807, "beta": 123.88}, "sites": [["Na", "2a", 0, 0, 0], ["Pb", "4e", 0.2325, 0.0503, 0.7391], ["Os", "2d", 0.5, 0, 0.5], ["O", "4e", 0.184, 0.1696, 0.4657], ["O", "4e", 0.2767, 0.7392, 0.4425], ["O", "4e", 0.3706, 0.0463, 0.2765]], "relaxed_in": "r²SCAN", "starting_structure": "a calculated one from the Alexandria database"}, "values": {"magnetic_order": "ferromagnetic", "kind_of_order_is_decided_in_this_method": true, "net_moment_μB_per_formula_unit": 1.0, "magnetisation_T": 0.085, "site_moments_μB": {"Os": 0.5, "O1": 0.03}, "spin_polarisation_at_fermi_level_percent": 97, "with_spin_orbit": {"sizes_of_spin_moments_μB": {"Os": 0.46}, "net_spin_moment_μB_per_formula_unit": 0.92}, "without_it_on_the_same_k_points": {"sizes_of_spin_moments_μB": {"Os": 0.5}, "net_spin_moment_μB_per_formula_unit": 0.99}, "list_of_orders": [{"order": "parallel spins", "energy_meV_per_magnetic_atom": 0}, {"order": "spins opposed in half of the Os–Os pairs at 5.63 Å, none at 5.74 Å and none at 5.95 Å", "energy_meV_per_magnetic_atom": 19.2}, {"order": "spins opposed in none of the Os–Os pairs at 5.63 Å, half at 5.74 Å and none at 5.95 Å", "energy_meV_per_magnetic_atom": 29}, {"order": "spins opposed in all of the Os–Os pairs at 5.63 Å, none at 5.74 Å and none at 5.95 Å (0.4 μB on Os)", "energy_meV_per_magnetic_atom": 30}]}, "ground_state": {"method": "r²SCAN", "program": "dft", "energy_above_hull_meV_per_atom": 0}, "notes_on_the_results": {"notes": ["By their coarse meshes of k-points, the list's energies can be several meV off.", "This is the lowest state found from ten collinear starts. The list's distances and energies, per Os, are from rougher runs with fewer k-points, on the structure relaxed from parallel spins. With the two compared states relaxed and with the full k-points, the best other state of short period (spins opposed in all of the pairs at 5.63 Å, none at 5.74 Å and none at 5.95 Å) lies 17.6 meV per Os higher. An order that turns over less often, as with two layers up and two down, or unevenly, as with one spin in four, lies closer to parallel spins, at +15.6 meV per Os with the full k-points, but isn't counted as the best other state. The list leaves out further states, from +35 up.", "The minority spin has a gap of 0.71 eV, with the Fermi level within 0.05 eV of its upper edge."]}}